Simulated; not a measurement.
{"formula": "Li2BiSbSe4", "space_group": "P2/m", "property": "orbital make-up of the electronic states", "method": {"name": "r²SCAN, with Löwdin's projections of the states", "program": "our DFT code", "known_error": "In our tests on 61 crystals, our DFT code and VASP agreed within 0.05 eV on a centre and 1 point on a share nine times in ten, but another choice of orbitals often changes a share by 10 to 60% of itself, and typically moves a centre by 0.1 eV, or by 0.3 for an early metal's d and 0.7 for a metal's p."}, "notes": ["Our DFT code projects the states on free atoms' orbitals, made orthogonal by Löwdin's method, and our own script averages over energy, so counts and shares are approximate.", "A shell's centre is the mean energy of the middle 80% of its filled states, over all its element's atoms, and its marks are the means around their 10% and 90% points. Its count includes its share of the bonds, so a formally empty shell has one too.", "Energies are from the valence-band top, and states are counted down to −17 eV. A shell may have gaps between its marks, so its centre is a mean and needn't be a level. Weight in a distant band can pull a mark far out, and the centre too.", "The shares of the highest filled and the lowest empty state are means over any states that are degenerate with them. Those within 0.3 eV can differ, since a flatter band nearby can outweigh that state.", "The rest of the states lies in shells that aren't named, such as most elements' outer s, or in no orbital, as between the atoms. Most metals' empty p shells aren't projected on, so their neighbours' counts and shares take in part of that weight.", "These states are calculated without spin–orbit coupling, which would split Bi 6p, Sb 5p and Se 4p, and could mix or swap the make-up of the band edges.", "The remaining notes are on the crystal's structure and ground state.", "The ground state's two gaps alone don't show whether spin–orbit coupling has inverted the bands.", "Without spin–orbit coupling, the gap in r²SCAN of a compound of Pb, Bi or Po can be far wider than the real one, as it is in PbTe and Bi₂Te₃.", "With spin–orbit coupling a gap in r²SCAN is usually too narrow, unless the bands are inverted, so it needn't be nearer the real one than the gap without."], "structure": {"cell": {"a": 7.001, "b": 4.081, "c": 7.071, "beta": 109.67}, "sites": [["Li", "1a", 0, 0, 0], ["Li", "1f", 0, 0.5, 0.5], ["Bi", "1e", 0.5, 0.5, 0], ["Sb", "1g", 0.5, 0, 0.5], ["Se", "2m", 0.2383, 0, 0.7409], ["Se", "2n", 0.2413, 0.5, 0.2521]], "relaxed_in": "r²SCAN", "starting_structure": "a calculated one from the Alexandria database"}, "values": {"filled_shells": {"Bi 6s": {"electrons_per_atom": 2.0, "centre_eV": -10.4, "lower_mark_eV": -13.8, "upper_mark_eV": -3.4}, "Bi 6p": {"electrons_per_atom": 2.3, "centre_eV": null, "lower_mark_eV": null, "upper_mark_eV": -2.2}, "Sb 5s": {"electrons_per_atom": 2.0, "centre_eV": -8.18, "lower_mark_eV": -12.3, "upper_mark_eV": -0.7}, "Sb 5p": {"electrons_per_atom": 2.4, "centre_eV": null, "lower_mark_eV": null, "upper_mark_eV": -2.4}, "Se 4p": {"electrons_per_atom": 4.8, "centre_eV": -2.47, "lower_mark_eV": -4.9, "upper_mark_eV": -0.9}}, "shares_within_0.3_eV_of_the_valence_band_top_percent": {"Se 4p": 79, "Sb 5s": 14, "Bi 6s": 2, "Bi 6p": 1, "Sb 5p": 1, "the rest": 3}, "shares_within_0.3_eV_of_the_conduction_band_bottom_percent": {"Sb 5p": 37, "Bi 6p": 24, "Se 4p": 13, "the rest": 25}, "shares_of_the_highest_filled_state_percent": {"Se 4p": 77, "Sb 5s": 14, "Bi 6s": 5, "the rest": 4}, "shares_of_the_lowest_empty_state_percent": {"Sb 5p": 40, "Bi 6p": 25, "Se 4p": 3, "the rest": 31}}, "ground_state": {"method": "r²SCAN", "program": "our DFT code", "energy_above_hull_meV_per_atom": 11, "magnetic_order": "none"}, "notes_on_the_results": {"notes": ["Part of Bi 6p lies far down, among the s bands, which pull its lower mark down to −11.2 eV, and can pull its centre too, which comes out at −4.28 eV, so neither is given as a value.", "Part of Sb 5p lies far down, among the s bands, which pull its lower mark down to −10.8 eV, and can pull its centre too, which comes out at −4.30 eV, so neither is given as a value."]}, "run_times": {"this_property": ["Our DFT code, r²SCAN single point with density of states (8 atoms, 96 k-points, 1,134-point k-mesh for the density of states): 20 s on 16 vCPUs (AMD EPYC)."]}}